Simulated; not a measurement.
{"formula": "SrRhSb2", "space_group": "Cmcm", "property": "plasma frequency and Fermi velocity", "method": {"name": "r²SCAN+rVV10", "program": "The DFT code and BoltzTraP2 26.3.1", "known_error": "In our tests on 28 metals, its plasma frequencies missed the measured ones by 13% in the median and were mostly too high, most of all in the magnets Fe and FeSn, at 1.7 and 2.6 times the measured."}, "notes": ["BoltzTraP2 interpolated the bands from 3220 irreducible k-points. The sums over the Fermi surface are at 300 K, without spin–orbit coupling. The plasma frequency is Drude's, unscreened. All electrons are taken to have one mean free path λ, which isn't calculated. Correlations that make electrons heavier are left out."], "values": {"plasma_frequency_eV": 3.66, "rms_fermi_velocity_1e5_m_per_s": 5.04, "resistivity_times_mean_free_path_1e-16_ohm_m2": 20.6, "lowest_plasma_frequency_eV": 2.4, "highest_plasma_frequency_eV": 4.52, "resistivity_times_mean_free_path_along_best_axis_1e-16_ohm_m2": 15.4, "resistivity_times_mean_free_path_along_worst_axis_1e-16_ohm_m2": 43.0}, "structure": {"cell": {"a": 4.651, "b": 18.318, "c": 4.812}, "sites": [["Sr", "4c", 0, 0.108, 0.25], ["Rh", "4c", 0, 0.3142, 0.25], ["Sb", "4c", 0, 0.4544, 0.25], ["Sb", "4c", 0, 0.7471, 0.25]], "relaxed_in": "r²SCAN+rVV10", "starting_structure": "a calculated one from the Alexandria database"}, "ground_state": {"method": "r²SCAN+rVV10", "program": "dft", "energy_above_hull_meV_per_atom": 44, "magnetic_order": "none"}, "notes_on_the_results": {"notes": ["The plasma frequency is 4.52 eV along a, 3.74 along c and 2.40 along b, with a root mean square of 3.66. On their own k-mesh, these sums have 0.52 states per eV and atom at the Fermi level.", "The resistivity times λ is 15.4 × 10⁻¹⁶ Ω m² along a, 17.5 along c and 43.0 along b, with a harmonic mean of 20.6."]}, "run_times": {"this_property": ["r²SCAN+rVV10 single point with band energies, 10 runs (8 atoms, 216 k-points): from 8 s (bands at 79 k-points) to 32 s (bands at 1,610 k-points) on 16 vCPUs (AMD EPYC), summing to 3.0 min.", "BoltzTraP2, band interpolation and Boltzmann transport, 4 runs (8 atoms): from 4 s (5 bands, 79 irreducible k-points) to 11 s (6 bands, 1,224 irreducible k-points) on 4 vCPUs (AMD EPYC), summing to 24 s.", "BoltzTraP2, band interpolation and Boltzmann transport (8 atoms, 6 bands, 3,220 irreducible k-points): 28 s on 32 vCPUs (AMD EPYC).", "Together these used 64 vCPU-minutes."]}}